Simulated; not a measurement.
{"formula": "ZrTi2Ni9", "space_group": "R3m", "property": "relaxed structure and formation energy", "method": {"name": "r²SCAN", "program": "dft", "known_error": "On alloys and other crystals with few anions or none in our tests, it missed measured formation enthalpies by 0.05 eV per atom and volumes by 1.5% on average. Its competing phases and elements may have used any of our builds. Put on one zero, their energies agreed within 0.13 meV per atom in nine of ten, but about one magnetic run in fifty ended in another state."}, "notes": ["A learned potential took the relaxation's first steps, and DFT finished it. No distortion of lower symmetry was looked for, except any that an order of spins or orbitals brings, so the crystal may be unstable against one.", "The hull is built from a list of measured and predicted phases of these elements, in the same method. Most of those were relaxed by a learned potential and then loosely by DFT, which in a few left the potential's cell as it was.", "In our tests the cohesive energies of 22 transition metals missed by 0.4 eV per atom on average, and a compound carries its elements' errors in proportion.", "The states at the Fermi level are averaged over about 0.1 eV.", "A label such as Ti1 counts that element's sites, in the structure's order.", "The formation energy is relative to ω-Zr (lower in r²SCAN than its usual form), ω-Ti (lower in r²SCAN than its usual form) and ferromagnetic fcc Ni.", "The relaxed crystal is itself among the listed phases, one from the Materials Project."], "values": {"formation_energy_eV_per_atom": -0.438, "energy_above_hull_meV_per_atom": 19, "cohesive_energy_eV_per_atom": 5.18, "band_gap_eV": 0.0, "states_at_fermi_level_per_eV_per_atom": 0.29, "unenhanced_sommerfeld_coefficient_mJ_per_K2_per_mol_of_atoms": 0.69, "density_g_per_cm3": 8.34, "volume_Å3_per_atom": 11.87, "magnetic_order": "none", "dimensions_of_bonding": 3, "is_polar": true, "nearest_neighbours_Å": {"Ni–Ni": 2.44, "Ti–Ni": 2.54, "Zr–Ni": 2.56}, "neighbours": {"Zr": "12 Ni (6 at 2.56, 3 at 2.60 and 3 at 2.65 Å) [anticuboctahedron]", "Ti1": "12 Ni (9 at 2.56 and 3 at 2.58 Å) [cuboctahedron]", "Ti2": "12 Ni (3 at 2.54, 6 at 2.57 and 3 at 2.58 Å) [anticuboctahedron]", "Ni1": "8 Ni at 2.44 to 2.69 Å, 3 Ti (1 at 2.56 and 2 at 2.57 Å) and 1 Zr at 2.60 Å [anticuboctahedron]", "Ni2": "8 Ni at 2.48 to 2.62 Å, 3 Ti (2 at 2.56 and 1 at 2.58 Å) and 1 Zr at 2.65 Å [cuboctahedron]", "Ni3": "8 Ni at 2.46 to 2.66 Å, 2 Ti at 2.54 and 2.58 Å and 2 Zr at 2.56 Å [anticuboctahedron]"}, "shortest_distances_of_other_pairs_Å": {"Zr–Ti": 3.55, "Ti–Ti": 3.67}, "lowest_mixture_of_other_formulas": [{"formula": "TiNi3", "space_group": "P6_3/mmc", "share_of_atoms": 0.667, "formation_energy_eV_per_atom": -0.465, "structure_is_from": "the Materials Project"}, {"formula": "ZrNi3", "space_group": "P6_3/mmc", "share_of_atoms": 0.333, "formation_energy_eV_per_atom": -0.441, "structure_is_from": "the Materials Project"}], "energy_above_that_mixture_meV_per_atom": 19}, "structure": {"cell": {"a": 5.124, "c": 18.792}, "sites": [["Zr", "3a", 0, 0, 0], ["Ti", "3a", 0, 0, 0.2198], ["Ti", "3a", 0, 0, 0.4375], ["Ni", "9b", 0.1585, 0.8415, 0.778], ["Ni", "9b", 0.1631, 0.8369, 0.5511], ["Ni", "9b", 0.1733, 0.8267, 0.33]], "relaxed_in": "r²SCAN", "before_relaxation": {"source": "a calculated one from the Materials Project", "space_group": "R3m", "cell": {"a": 5.189, "c": 18.935}, "sites": [["Zr", "3a", 0, 0, 0], ["Ti", "3a", 0, 0, 0.2195], ["Ti", "3a", 0, 0, 0.4363], ["Ni", "9b", 0.159, 0.841, 0.778], ["Ni", "9b", 0.1626, 0.8374, 0.5506], ["Ni", "9b", 0.1733, 0.8267, 0.3295]]}}, "notes_on_the_results": {"notes": ["Another structure of this formula, one from the Materials Project in space group R-3m, lies 2 meV per atom above the crystal, which counts as a tie, and has nearly the same volume.", "No lower state came from starting with parallel spins."]}, "run_times": {"relaxation_and_ground_state": ["The learned potential PET-OMat, first guess at the structure, which DFT may not use (12 atoms): 11 s on 4 vCPUs (AMD EPYC).", "r²SCAN single point, 5 runs (12 atoms): from 20 s (108 k-points, spin-polarised) to 62 s (675 k-points) on 4 vCPUs (Intel Xeon), summing to 3.5 min.", "r²SCAN relaxation (12 atoms, 320 k-points, 5 steps): 14 s on 16 vCPUs (Intel Xeon).", "r²SCAN single point with band energies (12 atoms, 320 k-points, bands at 165 k-points): 27 s on 16 vCPUs (Intel Xeon).", "Together these used 26 vCPU-minutes."]}}